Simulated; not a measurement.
{"formula": "YCoGa5", "space_group": "P4/mmm", "property": "electron–phonon coupling and superconductivity", "method": {"name": "Harmonic phonons and their coupling to the electrons by linear response in r²SCAN, without spin–orbit coupling, and then the isotropic Eliashberg equations, with an assumed μ* of 0.13, the conventional value (arXiv:cond-mat/9604124), which we take at the phonons' root mean square energy", "program": "dft", "known_error": "In our tests on 39 superconductors it gave 0.3 to 5.5 times the measured transition temperature, and typically 1.3 times, on 20 its λ was typically 1.5 times the value inferred from experiment, and a few metals that hardly superconduct, or don't, got transitions of up to 12 K."}, "notes": ["The mesh of phonons stands for a supercell 13 Å wide. The electrons' smearing of 0.4 eV, with which the phonons were calculated, can hide a weak charge-density wave. For the sums over the Fermi surface, the phonons and their coupling were interpolated onto a much denser mesh.", "A transition temperature of zero means that none was found down to 0.1 K."], "caution": "Some of these results are doubtful; see the notes after them.", "values": {"electron_phonon_coupling_lambda": 0.29, "lambda_by_the_element_that_moves": {"Y": 0.04, "Co": 0.03, "Ga": 0.22}, "three_lowest_branches_share_of_lambda_percent": 25, "most_strongly_coupled_share_of_the_zone_that_gives_half_of_lambda_percent": 45, "superconducting_temperature_K": 0.0, "superconducting_temperature_at_other_mu_star_K": {"0.10": 0, "0.16": 0}, "superconducting_temperature_anisotropic_K": 0.0, "sommerfeld_coefficient_with_phonon_enhancement_mJ_per_K2_per_mol_of_formula_units": 5.6, "states_of_both_spins_at_fermi_level_per_eV_per_atom": 0.26, "plasma_energy_eV": 4.8, "root_mean_square_fermi_speed_1e6_m_per_s": 0.75, "coupling_weighted_logarithmic_mean_phonon_energy_meV": 15, "coupling_weighted_root_mean_square_phonon_energy_meV": 18, "lambda_times_mean_square_phonon_energy_meV2": 98, "phonon_energy_below_which_half_of_lambda_lies_meV": 16, "highest_phonon_energy_meV": 33}, "measured": ["The measured Sommerfeld coefficient is 6.64 mJ/K² per mole of formula units, from the heat capacity, on a single crystal (Zhu et al., arXiv:1307.3643, 2013).", "A measured coefficient includes the enhancement of the electrons' mass by phonons and by spin fluctuations.", "Measured: Sommerfeld coefficient 0.949 mJ/(K² mol of atoms) (from the heat capacity, on a single crystal)."], "structure": {"cell": {"a": 4.186, "c": 6.761}, "sites": [["Y", "1a", 0, 0, 0], ["Co", "1b", 0, 0, 0.5], ["Ga", "1c", 0.5, 0.5, 0], ["Ga", "4i", 0, 0.5, 0.3123]], "relaxed_in": "r²SCAN", "starting_structure": "a calculated one from the Materials Project"}, "ground_state": {"method": "r²SCAN", "program": "dft", "energy_above_hull_meV_per_atom": 0, "magnetic_order": "none"}, "notes_on_the_results": {"notes": ["With an eighth of the points on the mesh for the Fermi surface, λ comes out 5% lower. The full mesh's density of states is within 3% of the converged one. The phonons' own mesh wasn't refined. At q = (0.5, 0, 0), q = (0.5, 0, 0.5), q = (0.5, 0.5, 0) and q = (0.5, 0.5, 0.5) in the reciprocal axes of the cell that is given, where a distortion would double the primitive cell, the phonons are merely interpolated, so an instability there could be missed."]}, "run_times": {"this_property": ["r²SCAN single point, 2 runs (7 atoms): 8 s (72 k-points) and 11 s (720 k-points) on 4 vCPUs (AMD EPYC).", "r²SCAN relaxation (7 atoms, 384 k-points, 4 steps): 15 s on 4 vCPUs (AMD EPYC).", "r²SCAN DFPT electron–phonon coupling with its ground state, Boltzmann resistivity and Eliashberg equations (7 atoms, 486 k-points, 18-point q-mesh, 9,216-point fine k- and q-mesh): 30 min on 60 vCPUs (AMD EPYC).", "Together these used 30 vCPU-hours."]}}